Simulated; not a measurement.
{"formula": "Y2ScGa2", "space_group": "P4/mbm", "property": "plasma frequency and Fermi velocity", "method": {"name": "r²SCAN", "program": "The DFT code and BoltzTraP2 26.3.1", "known_error": "In our tests on 28 metals, its plasma frequencies missed the measured ones by 13% in the median and were mostly too high, most of all in the magnets Fe and FeSn, at 1.7 and 2.6 times the measured."}, "notes": ["BoltzTraP2 interpolated the bands from 100 irreducible k-points. The sums over the Fermi surface are at 300 K, without spin–orbit coupling. The plasma frequency is Drude's, unscreened. All electrons are taken to have one mean free path λ, which isn't calculated. Correlations that make electrons heavier are left out."], "values": {"plasma_frequency_eV": 2.0, "rms_fermi_velocity_1e5_m_per_s": 2.39, "resistivity_times_mean_free_path_1e-16_ohm_m2": 31.2, "lowest_plasma_frequency_eV": 1.59, "highest_plasma_frequency_eV": 2.63, "resistivity_times_mean_free_path_along_best_axis_1e-16_ohm_m2": 18.6, "resistivity_times_mean_free_path_along_worst_axis_1e-16_ohm_m2": 47.0}, "structure": {"cell": {"a": 7.493, "c": 4.243}, "sites": [["Y", "4g", 0.1762, 0.6762, 0], ["Sc", "2b", 0, 0, 0.5], ["Ga", "4h", 0.3779, 0.8779, 0.5]], "relaxed_in": "r²SCAN", "starting_structure": "a calculated one from the Open Quantum Materials Database"}, "ground_state": {"method": "r²SCAN", "program": "dft", "energy_above_hull_meV_per_atom": 10, "magnetic_order": "none"}, "notes_on_the_results": {"notes": ["The plasma frequency is 1.59 eV in the ab plane and 2.63 along c, with a root mean square of 2.00. On their own k-mesh, these sums have 0.64 states per eV and atom at the Fermi level.", "The resistivity times λ is 47.0 × 10⁻¹⁶ Ω m² in the ab plane and 18.6 along c, with a harmonic mean of 31.2."]}, "run_times": {"this_property": ["r²SCAN single point with band energies (10 atoms, 180 k-points, bands at 42 k-points): 18 s on 4 vCPUs (AMD EPYC).", "r²SCAN single point with band energies, 2 runs (10 atoms, 180 k-points): 11 s (bands at 100 k-points) and 15 s (bands at 320 k-points) on 16 vCPUs (AMD EPYC).", "BoltzTraP2, band interpolation and Boltzmann transport, 2 runs (10 atoms): 3 s (9 bands, 42 irreducible k-points) and 3 s (10 bands, 100 irreducible k-points) on 4 vCPUs (AMD EPYC).", "Together these used 8.5 vCPU-minutes."]}}